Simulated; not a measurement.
{"formula": "CePaAsN2", "space_group": "I4mm", "property": "spin–orbit splittings at the band edges", "method": {"name": "r²SCAN with spin–orbit coupling", "program": "dft", "known_error": "In our tests on 11 semiconductors with no atom heavier than tellurium, r²SCAN's split-off energies were typically 5% under the measured ones (in Carrier and Wei, arXiv:cond-mat/0403409), while its gaps are usually too narrow, and its spin splittings have had only one test against measurement (Sakano et al., arXiv:1205.3005)."}, "notes": ["The bands, and so the gap, were made self-consistent with spin–orbit coupling, with no atom moved.", "Coordinates of k are in the reciprocal axes of the conventional cell.", "The remaining notes are on the crystal's structure and ground state.", "Few compounds of Pa have been made, so a missing competing phase is likelier than usual.", "The ground state's two gaps alone don't show whether spin–orbit coupling has inverted the bands.", "With spin–orbit coupling a gap in r²SCAN is usually too narrow, unless the bands are inverted, so it needn't be nearer the real one than the gap without."], "caution": "Some of these results are doubtful; see the notes after them.", "structure": {"cell": {"a": 3.86, "c": 12.15}, "sites": [["Ce", "2a", 0, 0, 0], ["Pa", "2a", 0, 0, 0.3054], ["As", "2a", 0, 0, 0.6525], ["N", "4b", 0, 0.5, 0.3946]], "relaxed_in": "r²SCAN", "starting_structure": "a calculated one from the Alexandria database"}, "values": {"r²SCAN_gap_without_the_coupling_eV": 0.41, "r²SCAN_gap_with_the_coupling_eV": 0.24, "valence_top_at": "Γ", "conduction_bottom_at": "near k = (0.25, 0.25, 0)", "valence_spin_splitting_meV": 0, "valence_spin_splitting_coefficient_α_eV_Å": 0.2, "conduction_spin_splitting_meV": 90}, "ground_state": {"method": "r²SCAN", "program": "dft", "energy_above_hull_meV_per_atom": 1, "magnetic_order": "none"}, "notes_on_the_results": {"notes": ["In so narrow a gap the coupling may have inverted the bands, which this calculation doesn't check.", "r²SCAN's gap with the coupling, 0.24 eV, is well under HSE06's with spin–orbit coupling, 0.50, which can make the spin splittings many times too large.", "Without the coupling, neither edge is a threefold level that lies clear of the other bands, so no split-off energy is given.", "Spins at the valence edge: the band's two branches lie within 1 meV of each other. Near Γ they part by 2αk, with a linear coefficient α of 0.20 eV Å across [0 0 1] and next to nothing along it. The two branches carry next to no spin.", "Spins at the conduction edge: the band's two branches lie 90 meV apart. The edge is a valley away from the k-points at which time reversal makes them meet, so it has no linear coefficient. Of such points the band comes nearest to the edge at the zone-boundary point k = (0, 0, 1), 22 meV higher, near which its branches part by 2αk, with α of 0.24 eV Å across [0 0 1] and next to nothing along it.", "The remaining notes are on the crystal's structure and ground state.", "In r²SCAN, a gap as narrow as this crystal's is often half the real one, or less."]}, "run_times": {"this_property": ["r²SCAN+SOC single point with band energies (5 atoms, 147 k-points, with a search for the band edges over many further k-points): 8 s on 16 vCPUs (AMD EPYC)."]}}